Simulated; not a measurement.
{"formula": "BaMg4", "space_group": "I4/mmm", "property": "Bader charges", "method": {"name": "r²SCAN, with Bader's analysis of the density", "program": "our DFT code", "known_error": "In our tests on over 100 crystals, our DFT code's and VASP's mean charges of an element differed by 0.01 e in the median, and by about 0.3 e at most, in perchlorates, where our DFT code's match a calculation with all the electrons."}, "notes": ["A Bader charge is not an oxidation state: in a salt it's usually smaller, and in an alloy it also counts how the atoms share the space.", "Our own script averages the atoms' charges, and gives any maximum of the density on a bond between two like atoms of a non-metal or metalloid to those atoms.", "Electrons between the atoms, as in an electride, count as an atom's unless the density has a maximum there."], "structure": {"cell": {"a": 7.34, "c": 5.574}, "sites": [["Ba", "2a", 0, 0, 0], ["Mg", "8j", 0.1973, 0.5, 0]], "relaxed_in": "r²SCAN", "starting_structure": "a calculated one from the Alexandria database"}, "values": {"mean_charges_e": {"Ba": 0.94, "Mg": -0.23}, "mean_basin_volumes_Å3": {"Ba": 31.8, "Mg": 29.6}}, "ground_state": {"method": "r²SCAN", "program": "our DFT code", "energy_above_hull_meV_per_atom": 82, "magnetic_order": "none"}, "run_times": {"this_property": ["Our DFT code, r²SCAN single point with Bader charges (5 atoms, 9×9×9 k-mesh): 11 s on 4 vCPUs (AMD EPYC)."]}}